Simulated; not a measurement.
{"formula": "LiYb(CO3)2", "space_group": "C2/c", "property": "band gap", "method": {"name": "HSE06, without phonons or spin–orbit coupling", "program": "dft", "known_error": "We have no test on such magnets, and in our tests on 44 magnetic insulators of 3d metals HSE06 missed the measured gap by 0.7 eV on average."}, "notes": ["Spin–orbit coupling, which is left out, splits a partly filled f shell, and may change this gap markedly.", "Coordinates of k are in the reciprocal axes of the conventional cell.", "The remaining notes are on the crystal's structure and ground state.", "r²SCAN binds trivalent Yb too weakly, by about 0.6 eV for each Yb atom beyond its usual error, and divalent YbCl₂ by 0.4, in our tests against measurement. It also puts Yb's filled 4f levels too high, which narrows the gap of a compound of divalent Yb or closes it.", "r²SCAN can choose the wrong magnetic order, or give one to a crystal that really has none."], "values": {"band_gap_eV": 3.68, "gap_type": "indirect, but nearly direct", "valence_top_at": "zone-boundary point k = (1, 0, 0)", "conduction_bottom_at": "zone-boundary point k = (0, 0, 0.5)", "least_direct_gap_eV": 3.69, "least_direct_gap_at": "zone-boundary point k = (1, 0, 0)", "band_gap_with_spin_orbit_eV": null}, "structure": {"cell": {"a": 9.585, "b": 7.551, "c": 6.675, "beta": 123.56}, "sites": [["Li", "4e", 0, 0.2484, 0.25], ["Yb", "4e", 0, 0.8089, 0.25], ["C", "8f", 0.2285, 0.4504, 0.6303], ["O", "8f", 0.1177, 0.3312, 0.5638], ["O", "8f", 0.1183, 0.0729, 0.1899], ["O", "8f", 0.1994, 0.4025, 0.0198]], "relaxed_in": "r²SCAN", "starting_structure": "a guess, made by putting other elements into another crystal's structure, and relaxing or resizing it with learned potentials"}, "ground_state": {"method": "r²SCAN", "program": "dft", "energy_above_hull_meV_per_atom": 0, "band_gap_eV": 0.64, "band_gap_with_spin_orbit_eV": 0.64, "magnetic_order": "antiferromagnetic"}, "notes_on_the_results": {"notes": ["HSE06 with spin–orbit coupling isn't set up here for magnets. The change that the coupling makes in r²SCAN would leave a gap of 3.69 eV, but what it does to this partly filled shell there needn't hold in HSE06."]}, "run_times": {"this_property": ["HSE06 single point with band energies (20 atoms, 36 k-points, bands at 4 k-points, spin-polarised): 4.7 min on 16 vCPUs (AMD EPYC)."]}}